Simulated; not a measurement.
{"formula": "KLuW2O8", "space_group": "C2/c", "property": "the electronic and static permittivities, Born charges and optical vibrations at Γ", "method": {"name": "the dielectric response, starting from the crystal as relaxed in r²SCAN+rVV10", "program": "our DFT code", "run_in": "r²SCAN+rVV10", "as_run": ["Our DFT code calculated the response to a field by perturbation theory in r²SCAN, and the vibrations at Γ from displacements in r²SCAN+rVV10, for the relaxed crystal."], "by_quantity": ["birefringence: r²SCAN, of the electrons alone, at long wavelengths; in size", "electronic permittivity: r²SCAN", "refractive index: r²SCAN, of the electrons alone, at long wavelengths"], "in_general": "Perturbation theory gives the electronic permittivity and, except in most magnets, the Born charges. Where it can't take the ground state's functional, another stands in. Harmonic vibrations give the ions' part. Against measurements, r²SCAN's electronic permittivity was typically 5% off (HSE06's 2%), at worst 31% high or 66% low, and the top frequency 3%. Across 120 crystals, r²SCAN's static permittivity was typically 4% off below 20, and 21% above. Our DFT code gives the electrons' response and force constants. A repeat uses VASP. Our own scripts take slopes where runs give only forces or Berry phases, impose symmetry and sum rules, find the modes, and apply Gonze and Lee's formulas."}, "notes": ["Our DFT code calculated the response to a field by perturbation theory in r²SCAN, and the vibrations at Γ from displacements in r²SCAN+rVV10, for the relaxed crystal."], "values": {"electronic_permittivity": "4.18 (in r²SCAN)", "static_permittivity": 12.8, "refractive_index": "2.045 (in r²SCAN)", "birefringence": "0.085 (in r²SCAN)", "lowest_optical_vibration_at_Γ_in_cm⁻¹": 66, "highest_vibration_at_Γ_without_the_longitudinal_shift_in_cm⁻¹": 943, "highest_vibration_at_Γ_with_the_longitudinal_shift_in_cm⁻¹": 948}, "structure": {"cell": {"a": 10.542, "b": 10.196, "c": 7.45, "beta": 130.65}, "sites": [["K", "4e", 0, 0.2005, 0.25], ["Lu", "4e", 0, 0.7723, 0.25], ["W", "8f", 0.1983, 0.5, 0.2356], ["O", "8f", 0.0231, 0.39, 0.9689], ["O", "8f", 0.1227, 0.0828, 0.687], ["O", "8f", 0.1923, 0.4231, 0.4458], ["O", "8f", 0.2228, 0.1596, 0.1222]], "relaxed_in": "r²SCAN+rVV10", "starting_structure": "a measured one from the Crystallography Open Database"}, "notes_on_the_results": {"notes": ["Electronic permittivity ε∞, with the ions held: 4.00 along b, and from 4.19 to 4.35 in the plane of a and c, with a mean of 4.18. Well below the gap and above the vibrations, the mean gives a refractive index of 2.045, and the birefringence is 0.085.", "Born charges in e, as means over directions, with their range over an element's sites: K +1.25, Lu +4.62, W +5.83, O −2.40 to −2.07.", "Static permittivity, with the ions free and the cell held: 11.2 along b, and from 11.8 to 15.3 in the plane of a and c, with a mean of 12.8. Of the 8.60 that the ions add to the mean, 1.53 comes from the vibration at 264 cm⁻¹ (kinetic energy 87% O and 12% W) and 0.95 from that at 161 cm⁻¹ (50% K, 23% W, 14% Lu and 13% O). The lowest vibration that adds 0.1 or more is at 101 cm⁻¹ (49% W, 36% Lu and 12% O), and adds 0.16. The polar vibrations' mean frequency, weighted by what each adds and taken over inverse squares, is 192 cm⁻¹.", "Optical vibrations at Γ, without the longitudinal shift, run from 66 to 943 cm⁻¹, and number 69. The lowest one's kinetic energy is 55% Lu and 37% W, and the highest one's 97% O. With the field that a long polar wave brings, the highest frequency in any direction is 948 cm⁻¹."]}, "run_times": {"this_calculation": ["Our DFT code, r²SCAN+rVV10 finite-difference Γ-point phonons with their ground state (24 atoms, 32 k-points): 2.1 min on 16 vCPUs (AMD EPYC).", "Our DFT code, r²SCAN DFPT permittivity and Born charges with their ground state (24 atoms, 32 k-points, further k-points of its own for the field's response): 25 s on 16 vCPUs (Intel Xeon).", "Together these used 40 vCPU-minutes."]}}